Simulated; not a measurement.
{"formula": "LiBaAs", "space_group": "P-6m2", "property": "second-order optical susceptibility", "method": {"name": "r²SCAN perturbation theory to third order, for the electrons at low frequency with the ions held, on the structure from r²SCAN+rVV10", "program": "The DFT code, with our own scripts for the figures over directions", "known_error": "In our tests on CdTe, ZnGeP₂, GaAs and ZnO, whose gaps in r²SCAN are under 1.5 eV, the largest entries were 1.2, 1.2, 1.35 and 3.2 times those measured with infrared light (ZnO's by Zu et al., arXiv:2304.14532), and a smaller entry was far rougher."}, "notes": ["The response has local fields but no excitons, and keeps r²SCAN's own gap, which is about 1.0 eV on its k-mesh, though a mesh can miss the band edges.", "d is half of χ⁽²⁾, in Voigt's notation with x along a and z along c. Symmetry, and Kleinman's at low frequency, gives the entries that aren't listed, and all change sign in the inverted crystal.", "A powder's d is Kurtz and Perry's root mean square over orientations, which ignores phase matching. The largest d is a size, without its sign.", "A direction in square brackets is a lattice vector's.", "The remaining notes are on the crystal's structure and ground state.", "A real form can lie above another if it is made at high pressure or temperature. DFT can also misrank two forms, as r²SCAN puts rutile above anatase, and hcp Co above bcc."], "caution": "The crystal's structure or ground state is in some doubt; see the notes after the results.", "structure": {"cell": {"a": 4.506, "c": 4.571}, "sites": [["Li", "1a", 0, 0, 0], ["Ba", "1d", "1/3", "2/3", 0.5], ["As", "1e", "2/3", "1/3", 0]], "relaxed_in": "r²SCAN+rVV10", "starting_structure": "a calculated one from the Materials Project"}, "values": {"powder_d_pm_per_V": 31.7, "largest_d_with_pump_and_harmonic_polarised_alike_pm_per_V": 46.0, "light_polarised_for_that_d": "along [1 −1 0]", "d_pm_per_V": {"d22": 46.0}, "refractive_indices_for_light_polarised": {"across c": 2.706, "along c": 3.104}, "miller_ratio_pm_per_V": 0.089}, "ground_state": {"method": "r²SCAN+rVV10", "program": "dft", "energy_above_hull_meV_per_atom": 44, "magnetic_order": "none"}, "notes_on_the_results": {"notes": ["Miller's ratio is the powder's d over the cube of the mean linear susceptibility. The run bounds its own numerical error at 0.04 pm/V in an entry of d.", "The remaining notes are on the crystal's structure and ground state.", "The crystal lies 44 meV per atom above another structure of this formula, one built by analogy with a form of LiBaP, in space group P6_3/mmc.", "At its size, the gap in r²SCAN+rVV10 is typically 20 to 40% too narrow, by our tests, and can be under half the real one."]}, "run_times": {"this_property": ["r²SCAN DFPT Raman tensors and χ⁽²⁾ with their ground state (3 atoms, 5×5×5 k-mesh, 891-point k-mesh for the density and further k-points of its own for the field's response): 94 s on 16 vCPUs (Intel Xeon)."]}}